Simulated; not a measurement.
{"formula": "FeV16O41", "space_group": "Pmm2", "property": "electric field gradients and quadrupole couplings", "method": {"name": "r²SCAN+U+rVV10 (U = 2.5 eV on Fe and 1 eV on V)", "program": "dft", "known_error": "In our tests on 74 crystals, none a known magnet or with a U, 83 quadrupole couplings lay typically 10% from the measured ones, but small ones can be far off, and in four salts with nearly degenerate d orbitals Fe's Mössbauer splittings were mostly 1.6 to 3 times too large."}, "notes": ["The gradients are for atoms at rest. Vzz is the tensor's principal value of largest size. A coupling is the size of eQVzz/h, for the isotope's tabulated quadrupole moment Q (Stone, IAEA, INDC(NDS)-0833, 2021). A site's number counts its element's sites in the structure's order.", "The gradients are those of the magnetic state, whose order, uneven filling of the orbitals or slight distortion can give a site a gradient or an asymmetry that the structure's symmetry forbids. Where it makes a site's atoms differ, the largest is given. An NQR line leaves out the hyperfine field of that order, which would split it.", "The remaining notes are on the crystal's structure and ground state.", "In our tests on oxides, the gap in r²SCAN with a U missed measured ones by 0.5 eV on average, and was about as often too wide as too narrow.", "r²SCAN+U+rVV10 can choose the wrong magnetic order, or give one to a crystal that really has none."], "caution": "The crystal's structure or ground state is in some doubt; see the notes after the results.", "structure": {"cell": {"a": 11.457, "b": 14.253, "c": 4.3}, "sites": [["Fe", "1a", 0, 0, 0.2438], ["V", "2e", 0.3495, 0, 0.143], ["V", "2f", 0.3515, 0.5, 0.1369], ["V", "4i", 0.1494, 0.3757, 0.9072], ["V", "4i", 0.1514, 0.1285, 0.8948], ["V", "4i", 0.3515, 0.2507, 0.1312], ["O", "1a", 0, 0, 0.6454], ["O", "1c", 0.5, 0, 0.0432], ["O", "1d", 0.5, 0.5, 0.0257], ["O", "2e", 0.1717, 0, 0.0458], ["O", "2e", 0.3498, 0, 0.5096], ["O", "2f", 0.1823, 0.5, 0.0171], ["O", "2f", 0.3539, 0.5, 0.5032], ["O", "2g", 0, 0.1324, 0.0408], ["O", "2g", 0, 0.3753, 0.014], ["O", "2h", 0.5, 0.2468, 0.0174], ["O", "4i", 0.1476, 0.3758, 0.5407], ["O", "4i", 0.1548, 0.1362, 0.5296], ["O", "4i", 0.1826, 0.2522, 0.0156], ["O", "4i", 0.317, 0.1236, 0.0248], ["O", "4i", 0.321, 0.3752, 0.0269], ["O", "4i", 0.3558, 0.2506, 0.4971]], "relaxed_in": "r²SCAN+U+rVV10 (U = 2.5 eV on Fe and 1 eV on V)", "starting_structure": "a calculated one from the Materials Project"}, "values": {"sites": {"Fe": {"Vzz_1e21_V_per_m2": -15.2, "asymmetry": 0.3}, "V1": {"Vzz_1e21_V_per_m2": 1.96, "asymmetry": 0.24, "Vzz_axis": "at 59° to its shortest bond (to O)", "isotope": "51V", "quadrupole_coupling_size_MHz": 2.47, "highest_NQR_line_MHz": 0.526}, "V2": {"Vzz_1e21_V_per_m2": -0.81, "asymmetry": 0.17, "Vzz_axis": "at 44° to its shortest bond (to O)", "isotope": "51V", "quadrupole_coupling_size_MHz": 1.01, "highest_NQR_line_MHz": 0.216}, "V3": {"Vzz_1e21_V_per_m2": 1.06, "asymmetry": 0.18, "Vzz_axis": "at 57° to its shortest bond (to O)", "isotope": "51V", "quadrupole_coupling_size_MHz": 1.33, "highest_NQR_line_MHz": 0.285}, "V4": {"Vzz_1e21_V_per_m2": -3.37, "asymmetry": 0.79, "Vzz_axis": "at 44° to its shortest bond (to O)", "isotope": "51V", "quadrupole_coupling_size_MHz": 4.24, "highest_NQR_line_MHz": 0.847}, "V5": {"Vzz_1e21_V_per_m2": 1.24, "asymmetry": 0.65, "Vzz_axis": "at 79° to its shortest bond (to O)", "isotope": "51V", "quadrupole_coupling_size_MHz": 1.56, "highest_NQR_line_MHz": 0.319}, "O1": {"Vzz_1e21_V_per_m2": -2.09, "asymmetry": 0.32, "isotope": "17O", "quadrupole_coupling_size_MHz": 1.29, "highest_NQR_line_MHz": 0.38}, "O2": {"Vzz_1e21_V_per_m2": -5.86, "asymmetry": 0.22, "isotope": "17O", "quadrupole_coupling_size_MHz": 3.63, "highest_NQR_line_MHz": 1.08}, "O3": {"Vzz_1e21_V_per_m2": -5.86, "asymmetry": 0.18, "isotope": "17O", "quadrupole_coupling_size_MHz": 3.63, "highest_NQR_line_MHz": 1.08}, "O4": {"Vzz_1e21_V_per_m2": -4.92, "asymmetry": 0.11, "isotope": "17O", "quadrupole_coupling_size_MHz": 3.04, "highest_NQR_line_MHz": 0.91}, "O5": {"Vzz_1e21_V_per_m2": -0.67, "asymmetry": 0.27, "isotope": "17O", "quadrupole_coupling_size_MHz": 0.412, "highest_NQR_line_MHz": 0.122}, "O6": {"Vzz_1e21_V_per_m2": -5.23, "asymmetry": 0.7, "isotope": "17O", "quadrupole_coupling_size_MHz": 3.24, "highest_NQR_line_MHz": 0.901}, "O7": {"Vzz_1e21_V_per_m2": 0.84, "asymmetry": 0.79, "isotope": "17O", "quadrupole_coupling_size_MHz": 0.519, "highest_NQR_line_MHz": 0.142}, "O8": {"Vzz_1e21_V_per_m2": -6.09, "asymmetry": 0.03, "isotope": "17O", "quadrupole_coupling_size_MHz": 3.77, "highest_NQR_line_MHz": 1.13}, "O9": {"Vzz_1e21_V_per_m2": -5.91, "asymmetry": 0.18, "isotope": "17O", "quadrupole_coupling_size_MHz": 3.66, "highest_NQR_line_MHz": 1.09}, "O10": {"Vzz_1e21_V_per_m2": -6.09, "asymmetry": 0.14, "isotope": "17O", "quadrupole_coupling_size_MHz": 3.77, "highest_NQR_line_MHz": 1.13}, "O11": {"Vzz_1e21_V_per_m2": -0.66, "asymmetry": 0.69, "isotope": "17O", "quadrupole_coupling_size_MHz": 0.408, "highest_NQR_line_MHz": 0.114}, "O12": {"Vzz_1e21_V_per_m2": 0.76, "asymmetry": 0.36, "isotope": "17O", "quadrupole_coupling_size_MHz": 0.472, "highest_NQR_line_MHz": 0.138}, "O13": {"Vzz_1e21_V_per_m2": -5.53, "asymmetry": 0.56, "isotope": "17O", "quadrupole_coupling_size_MHz": 3.42, "highest_NQR_line_MHz": 0.974}, "O14": {"Vzz_1e21_V_per_m2": -5.53, "asymmetry": 0.65, "isotope": "17O", "quadrupole_coupling_size_MHz": 3.42, "highest_NQR_line_MHz": 0.959}, "O15": {"Vzz_1e21_V_per_m2": -5.26, "asymmetry": 0.74, "isotope": "17O", "quadrupole_coupling_size_MHz": 3.26, "highest_NQR_line_MHz": 0.899}, "O16": {"Vzz_1e21_V_per_m2": 1.03, "asymmetry": 0.56, "isotope": "17O", "quadrupole_coupling_size_MHz": 0.638, "highest_NQR_line_MHz": 0.182}}}, "ground_state": {"method": "r²SCAN+U+rVV10", "program": "dft", "energy_above_hull_meV_per_atom": 65, "magnetic_order": "antiferromagnetic", "kind_of_order_is_decided_in_this_method": false}, "notes_on_the_results": {"notes": ["By Löwdin's projections, V1's d orbitals hold 3.17 electrons, and dxy + dx²−y² − (dxz + dyz)/2 − dz² is +0.05, with z along the axis of Vzz; V4's d orbitals hold 3.21 electrons, and dxy + dx²−y² − (dxz + dyz)/2 − dz² is −0.14, with z along the axis of Vzz; V5's d orbitals hold 3.18 electrons, and dxy + dx²−y² − (dxz + dyz)/2 − dz² is +0.18, with z along the axis of Vzz. These counts move charge from anions to cations, so they compare only between sites with like neighbours, and to about 0.03 electron. A positive imbalance makes Vzz more positive, but uneven p orbitals, which aren't counted, often outweigh it.", "The remaining notes are on the crystal's structure and ground state.", "The crystal's relaxation moved far from the starting structure.", "The electrons with a U may settle in several states, and this is the lowest that a search found in this cell."]}, "run_times": {"this_property": ["r²SCAN+U+rVV10 single point with electric field gradients (116 atoms, 40 k-points, spin-polarised): 9.8 min on 32 vCPUs (Intel Xeon).", "r²SCAN+U+rVV10 single point (116 atoms, 40 k-points, spin-polarised): 11 min on 32 vCPUs (Intel Xeon).", "Together these used 11 vCPU-hours."]}}